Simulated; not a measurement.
{"material": "Pm-3m ScPd₃(100) on Fm-3m LaSe(100)", "family": "joints between two conductors", "design": {"substrate": "LaSe", "film": "ScPd3", "fit": 1}, "method": "One abrupt interface between two stoichiometric slabs in vacuum, at 0 K, with the film strained to the substrate. Indices are on the axes of each space group's standard setting. Each crystal was relaxed beforehand in r²SCAN+rVV10 in VASP. The learned potential PET-MAD ranked its faces and endings, and with D3 chose the arrangement, and but for magnetic metals and some other magnets set the film's thinning and inner displacements and each slab's far face, which DFT holds as they are. r²SCAN+rVV10 in our DFT code (PAW, 480 eV, dipole correction) relaxed up to 6 Å on each side of the interface, and the same atoms of each slab alone, for up to three pairs of endings. The values are those of the pair with the highest work of separation less the cost of its two cuts, which is the potential's less what the bare slabs gain in DFT.", "check_against_measurements": {"summary": "The works were compared with published values for 30 pairs. The 6 pairs of solid elements, whose values rest on estimated surface energies, were 0.27 J/m² off (root mean square), but the 24 of a metal on a carbide, nitride or boride, mostly measured as liquid drops and then raised by 28% (the median by which the solid metals' calculated surface energies exceed their liquids' measured surface tensions), were 1.3 J/m² too high on average, and their differences hardly beat predicting none (1.15 against 1.26 J/m²). The work functions of 41 faces, nearly all of elements, were 0.31 eV off, and 0.11 eV too low on average. Works between other compounds, and the distance, are unchecked. About a fifth of the library was added after this comparison: most of its magnets, ordered alloys and semimetals, every crystal of over 24 atoms, and those with Pr, Nd or a noble gas.", "properties": {"work of separation": {"bar": "missed, with an error in a change of 1.18 J/m², against a bar of 0.45 and 1.44 for predicting no change", "least_change_taken_as_resolved": "1.45 J/m²"}, "contact potential": {"bar": "missed, with an error in a change of 0.41 eV, against a bar of 0.30 and 0.82 for predicting no change", "least_change_taken_as_resolved": "0.45 eV"}}}, "warnings": ["Nothing tests how far the two crystals would react in time, or whether this interface could be grown. Other faces, endings or oxygen contents can give very different values."], "substrate": {"formula": "LaSe", "space_group": "Fm-3m", "lattice_lengths_A": [6.083, 6.083, 6.083], "face": "(100)", "cells_in_the_ending": 1, "outer_planes_before_relaxing": "LaSe, LaSe at 3.0 Å", "on_the_relaxed_bare_face": "each element's outermost atom lies at a depth of 0.0 Å for Se and 0.3 Å for La", "bare_work_function_eV": 2.35}, "film": {"formula": "ScPd3", "space_group": "Pm-3m", "lattice_lengths_A": [3.966, 3.966, 3.966], "face": "(100)", "cells_in_the_ending": 1, "outer_planes_before_relaxing": "Pd₂, ScPd at 2.0 Å", "on_the_relaxed_bare_face": "each element's outermost atom lies at a depth of 0.0 Å for Pd and 2.0 Å for Sc", "note": "The lattice lengths are the unstrained crystal's, and the bare levels the strained film's.", "bare_work_function_eV": 4.81}, "fit": "5 cells of ScPd₃(100) on 4 of LaSe(100), with [02-1] along [011], in 74.0 Å² and 92 atoms; the film is strained by −3.0% and −3.0% in the plane and +3.3% along its normal", "values": {"work_of_separation_J_per_m2": 2.38, "shortest_distance_across_A": 2.52, "contact_potential_eV": 2.46}, "standard_errors": {}, "definitions": {"work_of_separation_J_per_m2": "The energy to part the interface into two relaxed slabs, with the film still strained.", "shortest_distance_across_A": "The shortest distance between an atom of the substrate and one of the film.", "contact_potential_eV": "The film's work function less the substrate's, on the bare faces that join."}, "search": ["the learned potential PET-MAD, with D3's dispersion, relaxed 32 placings of 2 pairs of endings, and has a work of separation of 2.44 J/m² for this one", "LaSe ends, before relaxing and in one cell of its face, in LaSe, LaSe at 3.0 Å", "ScPd₃ ends, before relaxing and in one cell of its face, in Pd₂, ScPd at 2.0 Å"], "other_endings": ["in the same DFT with ScPd₃ ending in ScPd, Pd₂ at 2.0 Å, which ranks 0.88 J/m² behind: contact potential +1.97 eV and work of separation 1.50 J/m², with a bare work function of 4.32 eV for ScPd₃ and Pd–La nearest across (its joined cell's furthest atom, of Sc, moved 0.41 Å)"], "bonding": "shortest distance across 2.52 Å (Pd–La, the film's atom first); contacts within 1.17 times their covalent radii and 0.7 Å of both atoms' shortest: Pd–La 13.5 per nm² at 2.52–2.98 Å, Pd–Se 9.5 per nm² at 2.90–3.02 Å", "structure": {"cell_A": [[8.603, 0.0, 0.0], [0.0, 8.603, 0.0], [0.0, 0.0, 35.84]], "symbols": "La Se La Se La Se La Se La Se La Se La Se La Se La Se La Se La Se La Se La Se La Se La Se La Se Sc Pd Pd Pd Sc Pd Pd Pd Sc Pd Pd Pd Sc Pd Pd Pd Sc Pd Pd Pd Sc Pd Pd Pd Sc Pd Pd Pd Sc Pd Pd Pd Sc Pd Pd Pd Sc Pd Pd Pd Sc Pd Pd Pd Sc Pd Pd Pd Sc Pd Pd Pd Sc Pd Pd Pd Sc Pd Pd Pd", "substrate_atoms": 32, "positions_from_the_learned_potential_A": [[2.15, 2.16, 7.19], [8.6, 0.01, 6.89], [8.6, 0.0, 10.04], [2.15, 2.15, 10.09], [2.15, 2.15, 13.06], [8.6, 0.0, 13.17], [8.6, 0.0, 16.38], [2.15, 2.15, 16.06], [2.15, 6.46, 7.19], [8.6, 4.31, 6.89], [8.6, 4.3, 10.04], [2.15, 6.46, 10.09], [2.15, 6.46, 13.06], [0.0, 4.3, 13.17], [8.6, 4.28, 16.45], [2.13, 6.44, 16.06], [6.45, 2.16, 7.19], [4.3, 0.01, 6.89], [4.3, 0.0, 10.04], [6.45, 2.15, 10.09], [6.45, 2.15, 13.06], [4.3, 8.6, 13.19], [4.29, 8.58, 16.54], [6.45, 2.14, 16.06], [6.45, 6.46, 7.19], [4.3, 4.31, 6.89], [4.3, 4.3, 10.04], [6.45, 6.46, 10.09], [6.45, 6.45, 13.06], [4.3, 4.3, 13.17], [4.3, 4.3, 16.39], [6.46, 6.43, 16.06], [0.78, 6.81, 28.95], [8.52, 4.23, 28.89], [1.64, 5.09, 26.92], [7.66, 5.95, 26.92], [0.77, 6.81, 24.85], [8.52, 4.23, 24.87], [1.63, 5.09, 22.83], [7.66, 5.95, 22.83], [0.78, 6.76, 20.83], [8.51, 4.23, 20.72], [1.67, 5.08, 18.71], [7.66, 5.98, 18.68], [2.5, 3.37, 28.95], [1.63, 0.79, 28.89], [3.36, 1.65, 26.92], [0.77, 2.51, 26.92], [2.5, 3.37, 24.85], [1.63, 0.79, 24.87], [3.36, 1.65, 22.84], [0.77, 2.51, 22.83], [2.44, 3.36, 20.83], [1.66, 0.77, 20.81], [3.35, 1.68, 18.69], [0.78, 2.48, 18.7], [5.94, 5.09, 28.95], [5.07, 2.51, 28.89], [6.8, 3.37, 26.92], [4.22, 4.23, 26.92], [5.94, 5.09, 24.85], [5.07, 2.51, 24.87], [6.8, 3.37, 22.83], [4.22, 4.23, 22.83], [5.99, 5.09, 20.82], [5.06, 2.48, 20.81], [6.77, 3.36, 18.67], [4.21, 4.22, 18.93], [7.66, 1.65, 28.95], [6.79, 7.67, 28.89], [8.52, 8.53, 26.92], [5.94, 0.79, 26.92], [7.66, 1.65, 24.85], [6.8, 7.67, 24.87], [8.52, 8.53, 22.83], [5.93, 0.79, 22.84], [7.65, 1.7, 20.83], [6.77, 7.68, 20.81], [8.52, 8.53, 18.93], [5.97, 0.79, 18.73], [4.22, 8.53, 28.95], [3.35, 5.95, 28.89], [5.08, 6.81, 26.92], [2.5, 7.67, 26.92], [4.22, 8.53, 24.85], [3.35, 5.95, 24.87], [5.08, 6.81, 22.84], [2.5, 7.67, 22.85], [4.21, 8.53, 20.71], [3.37, 5.98, 20.81], [5.08, 6.78, 18.7], [2.47, 7.66, 18.68]], "relaxed_positions_A": [[2.15, 2.16, 7.19], [8.6, 0.01, 6.89], [8.6, 0.0, 10.04], [2.15, 2.15, 10.09], [2.15, 2.15, 13.06], [8.6, 0.0, 13.18], [8.6, 0.0, 16.41], [2.16, 2.16, 16.04], [2.15, 6.46, 7.19], [8.6, 4.31, 6.89], [8.6, 4.3, 10.04], [2.15, 6.46, 10.09], [2.15, 6.45, 13.05], [-0.0, 4.3, 13.2], [8.6, 4.29, 16.51], [2.12, 6.46, 16.04], [6.45, 2.16, 7.19], [4.3, 0.01, 6.89], [4.3, 0.0, 10.04], [6.45, 2.15, 10.09], [6.45, 2.15, 13.06], [4.3, 8.6, 13.21], [4.29, 8.59, 16.6], [6.45, 2.14, 16.04], [6.45, 6.46, 7.19], [4.3, 4.31, 6.89], [4.3, 4.3, 10.04], [6.45, 6.46, 10.09], [6.45, 6.45, 13.05], [4.3, 4.3, 13.18], [4.3, 4.3, 16.41], [6.45, 6.43, 16.04], [0.78, 6.81, 28.94], [8.52, 4.23, 28.89], [1.64, 5.09, 26.91], [7.66, 5.95, 26.91], [0.78, 6.81, 24.85], [8.52, 4.23, 24.86], [1.64, 5.09, 22.82], [7.66, 5.95, 22.82], [0.78, 6.77, 20.84], [8.51, 4.23, 20.68], [1.68, 5.09, 18.72], [7.66, 5.99, 18.68], [2.5, 3.37, 28.94], [1.64, 0.79, 28.89], [3.36, 1.65, 26.91], [0.78, 2.51, 26.91], [2.5, 3.37, 24.85], [1.64, 0.79, 24.86], [3.36, 1.65, 22.83], [0.77, 2.51, 22.82], [2.45, 3.36, 20.84], [1.67, 0.77, 20.77], [3.32, 1.68, 18.69], [0.77, 2.48, 18.7], [5.94, 5.09, 28.94], [5.08, 2.51, 28.89], [6.8, 3.37, 26.91], [4.22, 4.23, 26.91], [5.94, 5.09, 24.85], [5.08, 2.51, 24.86], [6.8, 3.38, 22.82], [4.22, 4.23, 22.81], [5.99, 5.09, 20.83], [5.07, 2.48, 20.78], [6.76, 3.37, 18.67], [4.22, 4.23, 18.92], [7.66, 1.65, 28.94], [6.8, 7.67, 28.89], [8.52, 8.53, 26.91], [5.94, 0.79, 26.91], [7.66, 1.65, 24.85], [6.8, 7.67, 24.86], [8.52, 8.53, 22.81], [5.94, 0.79, 22.83], [7.66, 1.7, 20.84], [6.77, 7.68, 20.78], [8.52, 8.53, 18.92], [5.97, 0.82, 18.72], [4.22, 8.53, 28.94], [3.36, 5.95, 28.89], [5.08, 6.81, 26.91], [2.5, 7.67, 26.91], [4.22, 8.53, 24.85], [3.36, 5.95, 24.86], [5.08, 6.82, 22.84], [2.5, 7.67, 22.83], [4.21, 8.53, 20.72], [3.37, 5.99, 20.78], [5.11, 6.79, 18.7], [2.47, 7.64, 18.67]], "largest_force_eV_per_A": 0.031}, "run_times": ["structure search with the learned potential PET-MAD and D3 (92 atoms): 101 s on 16 vCPUs (AMD EPYC).", "r²SCAN+rVV10 relaxation of a slab in our DFT code, 5 runs (32 to 92 atoms): 32 to 240 s each on 16 vCPUs (Intel Xeon).", "r²SCAN+rVV10 single point of a slab in our DFT code, 5 runs (32 to 92 atoms): 17 to 477 s each on 16 vCPUs (AMD EPYC, Intel Xeon)."]}